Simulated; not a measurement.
{"formula": "KYCuBr6", "space_group": "C2", "property": "magnetic ground state among collinear orders", "method": {"name": "r²SCAN+rVV10", "program": "dft", "known_error": "On insulators without a U in our tests, it told rightly whether a magnet has a net moment or is an antiferromagnet in 124 of 135, missed measured ordered moments by 0.4 μB on average, and gave an order to 9 of 22 that really have none. Its competing phases and elements may have used any of our builds. Put on one zero, their energies agreed within 0.13 meV per atom in nine of ten, but about one magnetic run in fifty ended in another state."}, "notes": ["The moments are spins alone, and a site's is that within a sphere whose radius is about 0.4 of its atom's shortest bond.", "A label such as Br1 counts that element's sites, in the structure's order.", "Without a U, the gap in r²SCAN+rVV10 of a compound with moments on an open d shell can be several times too narrow."], "caution": "Some of these results are doubtful; see the notes after them.", "structure": {"cell": {"a": 7.339, "b": 11.4, "c": 7.031, "beta": 95.99}, "sites": [["K", "2a", 0, 0, 0], ["Y", "2b", 0, 0.6605, 0.5], ["Cu", "2b", 0, 0.3112, 0.5], ["Br", "4c", 0.1216, 0.4629, 0.7239], ["Br", "4c", 0.1781, 0.1616, 0.6891], ["Br", "4c", 0.1924, 0.7966, 0.7654]], "relaxed_in": "r²SCAN+rVV10", "starting_structure": "a calculated one from the Alexandria database"}, "values": {"magnetic_order": "antiferromagnetic", "kind_of_order_is_decided_in_this_method": false, "net_moment_μB_per_formula_unit": 0.0, "site_moments_μB": {"Cu": [0.52, -0.52], "Br1": [0.08, -0.08], "Br2": [0.08, -0.08]}, "list_of_orders": [{"order": "the ground state's order (spins opposed in half of the Cu–Cu pairs at 6.78 Å and all at 7.03 Å)", "energy_meV_per_magnetic_atom": -0.6}, {"order": "spins opposed in half of the Cu–Cu pairs at 6.78 Å and none at 7.03 Å", "energy_meV_per_magnetic_atom": -0.5}, {"order": "spins opposed in all of the Cu–Cu pairs at 6.78 Å and none at 7.03 Å", "energy_meV_per_magnetic_atom": -0.4}, {"order": "spins opposed in none of the Cu–Cu pairs at 6.78 Å and all at 7.03 Å", "energy_meV_per_magnetic_atom": -0.3}, {"order": "parallel spins", "energy_meV_per_magnetic_atom": 0}]}, "ground_state": {"method": "r²SCAN+rVV10", "program": "dft", "energy_above_hull_meV_per_atom": 56}, "notes_on_the_results": {"notes": ["By their coarse meshes of k-points, the list's energies can be several meV off.", "The lowest orders that were compared lie within 1 meV per magnetic atom of each other, so in this method the crystal would order only below about 10 K, if at all, unless other pairs of spins couple more strongly.", "The magnetic order is undecided, since the lowest states are too close to rank with confidence. One of them has a net moment of 1.0 μB per formula unit, and the values are for another. Spins are opposed in half of the Cu–Cu pairs at 6.78 Å and in all at 7.03 Å. The spins form alternating (1 1 −1) layers, 4.8 Å apart. With its spins parallel, the net moment is 1.00 μB per formula unit, which counts the spin outside the spheres too.", "This is the lowest state found from seven collinear starts. The list's distances and energies, per Cu, are from rougher runs with fewer k-points, on the structure relaxed from parallel spins. With the full k-points, and relaxed only where that promised a gain, this state lies 0.6 meV per Cu below parallel spins. Relaxing this order promised next to no gain, so its structure is the one to which the parallel start relaxed. The gap depends on the order: in r²SCAN+rVV10 and on the same k-points, another state, with a net moment of 1.0 μB per formula unit, has a gap that is 0.13 eV narrower. The list leaves out further states, from −0.3 up."]}}